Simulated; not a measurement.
{"property": "formation energy and charge levels of a defect in a 2D semiconductor or insulator", "host": "monolayer BiOCl (matlockite type)", "formula": "BiOCl", "defect": "P on a site of Cl", "symbol": "P_Cl", "series": ["Atoms on a site of Cl, in monolayer BiOCl, with what is put in changing", "Monolayers with P on the site of an anion, with the host changing"], "method": "Plane-wave PAW DFT in our DFT code, on a free-standing monolayer that repeats only in its plane, with no symmetry and no vibrations. r²SCAN+rVV10 made 74 rough relaxations in a cell of 54 sites at one k-point, from different sites, remade bonds, random moves and net spins, and from the lowest neutral shapes among 120 relaxations in the learned potential PET-MAD and in another. r²SCAN+rVV10 relaxed the lowest few at each charge in the main cell of 150 sites at Γ, and HSE06, which has no dispersion here, relaxed the lowest few of those, and each charge's shape at the next. r²SCAN+rVV10 also tried HSE06's lowest. rev-vdW-DF2 relaxed only r²SCAN+rVV10's lowest, or failing that HSE06's. Each of these three functionals has its own lattice, which is held. Forces were brought under 0.025 eV/Å. The charges from −2 to +2 were tried. The screened hybrid is a single point on HSE06's structure. It is r²SCAN with a share of exact exchange that follows the sheet's calculated screening, from 16% at short range to 100% at long range. Spin–orbit coupling is only in the values that name it, which are single points with any moment along the normal. Each listed charge's lowest state in the main cell was tested by our DFT code's search for lower electronic states. A charged cell is corrected to a lone defect by our own form of the dielectric-slab correction (after Komsa and others, Phys. Rev. X 4, 031044), with r²SCAN+rVV10's static polarisabilities and the far atoms' potentials.", "lab_check_and_known_error": "This kind missed its lab check for levels, sites and ionisation energies, and passed it for the type of doping. The levels were measured by tunnelling in Mo and W dichalcogenides on substrates, while these sheets are free, and are themselves uncertain by 0.1 to 0.35 eV. With spin–orbit shifts added, HSE06's one-electron levels missed 21 measured depths by 0.30 eV on average (14% of the gap, against a mark of 10%), mostly by being shallower, and ordered 87% of clearly different pairs rightly. Its charge transition levels missed 12 by 0.29 eV (15%), the screened hybrid's by 0.27 (14%), and both ordered only 55% rightly. HSE06 had the measured type of doping in 24 of 26 cases, and the site, shape or spin in 10 of 14, some of them measured on thicker crystals, and two hosts' ionisation energies missed by 3% on average. Before doubtful measurements were set aside those were 25 of 29, 10 of 15 and, for three hosts, 6%. No formation energy was checked against a measurement. In r²SCAN+rVV10, and mostly in Mo and W dichalcogenides, a cell about twice as large moved formation energies and levels by 0.02 eV on average (under 1% of the mean energy or gap), though a shallow carrier's can move by 0.2. In that functional VASP repeated 49 formation energies to 0.02 eV on average (0.7% of their mean size), and 99 levels to under 0.01 eV (0.3% of the gap). In 59 cases from across this kind, a search with three times the starts found an HSE06 state that was over 0.1 eV lower (4% of a typical gap) at 10 of 195 charges, by up to 0.85 eV, though at none in a Mo or W dichalcogenide.", "definitions": "A defect counts as named while its guests stay near their sites and no other atom leaves its own by most of a bond. Other defects of the same atoms, such as swaps, weren't searched in full. Charge transition levels are thermodynamic, between the lowest shapes and spins found at each charge, and include the weakly screened energy of charging a sheet in vacuum. Of the band gaps, only the screened hybrid's and G₀W₀'s have that energy too, so a level just beyond another method's edge (a negative depth) can be inside a free sheet's gap. The screened hybrid's depths can be a few tenths of an eV too large, as its gap is mostly wider than G₀W₀'s and lacks spin–orbit coupling. A substrate or a dielectric would narrow the gap, and make donors and acceptors shallower. A carrier spreads over the cell if its mean weight on the outer half of the atoms is over 60% of that on all. A charge that is only such a carrier isn't counted, and a method that doesn't hold a charge has no value for its levels. A defect that is positive at mid-gap acts as a donor, and one that is negative as an acceptor, while a neutral one may still be a deep trap. There two charges are given where a level lies within 0.1 eV, and a neutral defect's spread carrier counts as given up. The screening length is 2π times the in-plane polarisability. One-electron levels are Kohn–Sham eigenvalues above that method's valence band, aligned by the far atoms with no charge correction. They're among the ten bands on either side of the last filled one, less those that spread over the cell. Without spin or spin–orbit coupling each holds two electrons. HSE06's solid reservoirs have r²SCAN+rVV10's cells, which are scaled to its own minimum unless they hold layers, chains or molecules. In a limit that is rich in one of the host's elements, the monolayer sets the other's, and no further compound is considered. A method in which the monolayer is unstable against its elements has no such limits. Heights count from the bent sheet, and nearest atoms are in Å from the defect's middle, with z along the normal. Moments are Hirshfeld's. A small v is a vacancy.", "notes": ["In HSE06 and r²SCAN+rVV10 neutral P_Cl is metastable, since the same atoms are lower as another defect, which is described at the end. No barrier between them was calculated, and no other neutral value is of that form.", "P_Cl(+1) is counted, in r²SCAN+rVV10 and the runs that start from it, with another shape. There: One P lies 0.36 Å inwards and 0.25 Å sideways from a site of Cl, with 1 O at 1.72 Å and 2 Bi at 2.92 Å. From it, that site's other neighbours are 2 Bi at 3.09 Å and 3 O at 3.10 Å. Of the host's atoms, these have drawn apart: Bi–O from 2.30 to 3.58 Å and O–O from 2.72 to 3.29 Å (×2).", "The charge +3 wasn't tried, and may be stable too."], "host_values": {"lattice_constants_Å": {"HSE06": [3.855], "r²SCAN+rVV10": [3.851], "rev-vdW-DF2": [3.877]}, "bonds_in_HSE06_Å": {"Bi–O": [2.3], "Bi–Cl": [3.06]}, "band_gap_eV": {"HSE06": 3.77, "screened hybrid": 4.93, "r²SCAN+rVV10": 3.2, "rev-vdW-DF2": 2.75, "r²SCAN+rVV10 with spin–orbit coupling": 2.85, "G₀W₀ from r²SCAN, on HSE06's structure": 4.82}, "valence_band_from_the_vacuum_eV": {"HSE06": -8.18, "screened hybrid": -8.81, "r²SCAN+rVV10": -7.71, "rev-vdW-DF2": -7.66, "r²SCAN+rVV10 with spin–orbit coupling": -7.74}, "static_screening_length_in_r²SCAN+rVV10_Å": 226.0, "carriers_trapped_by_the_perfect_sheet": {"about": "In the same cells and methods, the sheet with no defect was searched for a pair of holes or of electrons that traps itself, from joined atoms and broken bonds, and in HSE06 for a single carrier, from a few distortions. A positive depth means that they are lower trapped than in the band, and a negative one that the state is metastable. No barrier to trapping was calculated, and none of this was checked against a measurement.", "states": [{"carriers": "two electrons", "structure_in_HSE06": "Of the host's atoms, these have drawn together: Bi–Bi from 3.86 to 3.00 Å. Of the host's atoms, these have drawn apart: Bi–O from 2.30 to 2.90 Å and Bi–O from 2.30 to 2.91 Å.", "transition": "(0/-2)", "below_the_conduction_band_eV": {"HSE06": -0.48, "screened hybrid": 0.02, "r²SCAN+rVV10": -0.71}}, {"carriers": "a hole", "structure_in_HSE06": "No bond is made or broken. The largest moment is 0.16 μB, on Bi.", "transition": "(+1/0)", "above_the_valence_band_eV": {"HSE06": -0.05, "screened hybrid": 0.51}}, {"carriers": "two holes", "structure_in_HSE06": "One O lies 1.30 Å sideways from a site of O, with 1 O at 1.45 Å and 2 Bi at 2.29 Å. From it, that site's other neighbours are 3 O at 3.00 (×2) and 3.87 Å and 2 Bi at 3.45 Å.", "transition": "(+2/0)", "above_the_valence_band_eV": {"HSE06": 0.07, "screened hybrid": 0.5, "r²SCAN+rVV10": -0.53}}]}, "formation_energy_eV_per_formula_unit": {"HSE06": -3.67, "r²SCAN+rVV10": -4.31, "rev-vdW-DF2": -4.11}}, "formation_energy_when_neutral_eV": {"caution": "Some of these results are doubtful; see the notes after them.", "from black P and Cl₂ gas": {"HSE06": 4.42, "r²SCAN+rVV10": 4.98, "rev-vdW-DF2": 4.53}, "notes_on_the_results": {"caution": ["At the charge 0 the same atoms were 0.3 eV lower as another defect, in HSE06, which isn't counted."]}}, "charge_with_the_Fermi_level_at_mid_gap": {"HSE06": "+2", "screened hybrid": "+2", "r²SCAN+rVV10": "+2", "rev-vdW-DF2": "+2"}, "charges_stable_within_the_gap": {"HSE06": [2, -2], "screened hybrid": [2, -2]}, "charge_transition_levels": [{"transition": "(+2/+1)", "caution": "Some of these results are doubtful; see the notes after them.", "from_the_vacuum_eV": {"HSE06": -4.79, "screened hybrid": -4.71, "r²SCAN+rVV10": -4.93, "rev-vdW-DF2": -5.06, "r²SCAN+rVV10 with spin–orbit coupling": -4.73}, "above_the_valence_band_eV": {"HSE06": 3.39, "screened hybrid": 4.1, "r²SCAN+rVV10": 2.78, "rev-vdW-DF2": 2.6, "r²SCAN+rVV10 with spin–orbit coupling": 3.01}, "below_the_conduction_band_eV": {"HSE06": 0.38, "screened hybrid": 0.84, "r²SCAN+rVV10": 0.42, "rev-vdW-DF2": 0.15, "r²SCAN+rVV10 with spin–orbit coupling": -0.16}, "notes_on_the_results": {"caution": ["A carrier spreads over the cell, so this is a shallow, band-like level whose depth is mostly set by the cell's size, above all in the screened hybrid. In r²SCAN+rVV10 it moves by -0.01 eV from Γ to the zone's boundary. At the charge +1, r²SCAN+rVV10 has another shape or spin than HSE06, and rev-vdW-DF2 starts from that. In HSE06 the charge +1 is never the lowest (negative U)."]}}, {"transition": "(+1/0)", "caution": "Some of these results are doubtful; see the notes after them.", "from_the_vacuum_eV": {"HSE06": -6.1, "screened hybrid": -6.26, "r²SCAN+rVV10": -6.08, "rev-vdW-DF2": -6.21, "r²SCAN+rVV10 with spin–orbit coupling": -6.26}, "above_the_valence_band_eV": {"HSE06": 2.08, "screened hybrid": 2.54, "r²SCAN+rVV10": 1.63, "rev-vdW-DF2": 1.45, "r²SCAN+rVV10 with spin–orbit coupling": 1.48}, "below_the_conduction_band_eV": {"HSE06": 1.69, "screened hybrid": 2.39, "r²SCAN+rVV10": 1.56, "rev-vdW-DF2": 1.31, "r²SCAN+rVV10 with spin–orbit coupling": 1.37}, "notes_on_the_results": {"caution": ["A carrier spreads over the cell at one of the two charges, so this value depends on the cell's size. In r²SCAN+rVV10 it moves by -0.00 eV from Γ to the zone's boundary. At the charge +1, r²SCAN+rVV10 has another shape or spin than HSE06, and rev-vdW-DF2 starts from that. At the charge 0 the same atoms were 0.3 eV lower as another defect, in HSE06, which isn't counted. In HSE06 the charge +1 is never the lowest (negative U)."]}}, {"transition": "(0/-1)", "caution": "Some of these results are doubtful; see the notes after them.", "from_the_vacuum_eV": {"HSE06": -5.92, "screened hybrid": -6.13, "r²SCAN+rVV10": -6.15, "rev-vdW-DF2": -5.98, "r²SCAN+rVV10 with spin–orbit coupling": -6.1}, "above_the_valence_band_eV": {"HSE06": 2.26, "screened hybrid": 2.68, "r²SCAN+rVV10": 1.56, "rev-vdW-DF2": 1.68, "r²SCAN+rVV10 with spin–orbit coupling": 1.63}, "below_the_conduction_band_eV": {"HSE06": 1.51, "screened hybrid": 2.25, "r²SCAN+rVV10": 1.63, "rev-vdW-DF2": 1.07, "r²SCAN+rVV10 with spin–orbit coupling": 1.21}, "notes_on_the_results": {"caution": ["At the charge 0 the same atoms were 0.3 eV lower as another defect, in HSE06, which isn't counted. In HSE06 the charge 0 is never the lowest (negative U)."]}}, {"transition": "(-1/-2)", "from_the_vacuum_eV": {"HSE06": -5.76, "screened hybrid": -5.72, "r²SCAN+rVV10": -5.58, "rev-vdW-DF2": -5.7, "r²SCAN+rVV10 with spin–orbit coupling": -5.84}, "above_the_valence_band_eV": {"HSE06": 2.42, "screened hybrid": 3.09, "r²SCAN+rVV10": 2.13, "rev-vdW-DF2": 1.96, "r²SCAN+rVV10 with spin–orbit coupling": 1.89}, "below_the_conduction_band_eV": {"HSE06": 1.35, "screened hybrid": 1.84, "r²SCAN+rVV10": 1.07, "rev-vdW-DF2": 0.79, "r²SCAN+rVV10 with spin–orbit coupling": 0.95}, "notes_on_the_results": {"caution": ["In HSE06 the charge -1 is never the lowest (negative U)."]}}, {"transition": "(+2/-2)", "from_the_vacuum_eV": {"HSE06": -5.64, "screened hybrid": -5.71, "r²SCAN+rVV10": -5.69, "rev-vdW-DF2": -5.74, "r²SCAN+rVV10 with spin–orbit coupling": -5.73}, "above_the_valence_band_eV": {"HSE06": 2.54, "screened hybrid": 3.1, "r²SCAN+rVV10": 2.02, "rev-vdW-DF2": 1.92, "r²SCAN+rVV10 with spin–orbit coupling": 2.0}, "below_the_conduction_band_eV": {"HSE06": 1.23, "screened hybrid": 1.83, "r²SCAN+rVV10": 1.17, "rev-vdW-DF2": 0.83, "r²SCAN+rVV10 with spin–orbit coupling": 0.84}}], "agreement_of_the_methods": "HSE06, r²SCAN+rVV10 and rev-vdW-DF2 agree on the sign of the formation energy from the elements, and span 0.56 eV, or 11% of the largest. HSE06, screened hybrid, r²SCAN+rVV10 and rev-vdW-DF2 agree on its charge at mid-gap. From the vacuum, the 4 functionals' (+2/+1) levels span 0.35 eV, or 9% of HSE06's gap. From the vacuum, the 4 functionals' (+1/0) levels span 0.18 eV, or 5% of HSE06's gap. From the vacuum, the 4 functionals' (0/-1) levels span 0.23 eV, or 6% of HSE06's gap. From the vacuum, the 4 functionals' (-1/-2) levels span 0.18 eV, or 5% of HSE06's gap. From the vacuum, the 4 functionals' (+2/-2) levels span 0.10 eV, or 3% of HSE06's gap.", "states": [{"charge": 2, "method": "HSE06", "net_spin_μB": 0, "structure": "One P lies 1.61 Å inwards and 1.12 Å sideways from a site of Cl, with 2 O at 1.62 Å and 1 Bi at 2.56 Å. From it, that site's other neighbours are 3 Bi at 3.15 (×2) and 3.94 Å and 2 O at 3.19 Å. Of the host's atoms, these have drawn together: Bi–Cl from 3.06 to 2.66 Å and Bi–Cl from 3.06 to 2.67 Å. Of the host's atoms, these have drawn apart: Bi–O from 2.30 to 3.28 Å (×2). The sheet bends by 0.2 Å across the cell.", "Bader_charges_e": ["P +1.36"], "one_electron_levels_in_the_gap_eV": {"HSE06": ["1.41: filled, 34% on P, 27% on Bi, 22% on O, 17% on Cl"], "r²SCAN+rVV10 with spin–orbit coupling": ["1.16 (×2): filled"]}, "charge_correction_eV": 2.19, "nearest_atoms": ["P 0.40 0.39 1.08", "O 1.34 -0.44 0.07", "O -0.44 1.34 0.07", "Bi 2.08 2.08 2.05", "Bi -0.67 -0.66 -1.62", "Bi 1.52 -2.53 1.26", "Bi -2.54 1.52 1.26", "O -0.49 -2.40 -0.17", "O -2.40 -0.49 -0.17", "Bi -2.39 -2.39 1.08", "O 3.49 1.59 0.31", "O 1.59 3.49 0.31", "Cl -0.40 3.29 2.78", "Cl 3.30 -0.40 2.78", "Bi 3.46 -0.28 -1.07", "Bi -0.28 3.46 -1.07", "Cl -0.44 -4.28 2.60", "Cl -4.28 -0.44 2.60", "Cl 1.60 1.60 -2.47", "O 3.39 -2.32 0.07", "O -2.31 3.39 0.08", "Cl 1.49 -2.30 -2.66", "Cl -2.31 1.49 -2.66"]}, {"charge": 1, "method": "HSE06", "net_spin_μB": 1, "structure": "One P lies 1.62 Å inwards and 1.12 Å sideways from a site of Cl, with 2 O at 1.62 Å and 1 Bi at 2.56 Å. From it, that site's other neighbours are 3 Bi at 3.14 (×2) and 3.94 Å and 2 O at 3.19 Å. Of the host's atoms, these have drawn together: Bi–Cl from 3.06 to 2.67 Å and Bi–Cl from 3.06 to 2.69 Å. Of the host's atoms, these have drawn apart: Bi–O from 2.30 to 3.28 Å (×2). The sheet bends by 0.2 Å across the cell.", "Bader_charges_e": ["P +1.35"], "electrons_spread_over_the_cell": 1, "one_electron_levels_in_the_gap_eV": {"HSE06": ["1.38: up, filled, 33% on P, 27% on Bi, 22% on O, 18% on Cl", "1.39: down, filled, 34% on P, 27% on Bi, 22% on O, 17% on Cl"], "r²SCAN+rVV10 with spin–orbit coupling": ["0.76: filled", "0.99: filled", "1.17: filled", "2.19: empty"]}, "charge_correction_eV": 0.58, "nearest_atoms": ["P 0.40 0.39 1.07", "O 1.35 -0.44 0.06", "O -0.44 1.34 0.06", "Bi 2.08 2.08 2.03", "Bi -0.67 -0.66 -1.62", "Bi 1.52 -2.53 1.25", "Bi -2.53 1.52 1.25", "O -0.49 -2.40 -0.17", "O -2.40 -0.49 -0.17", "Bi -2.39 -2.39 1.08", "O 3.50 1.58 0.30", "O 1.58 3.50 0.30", "Cl -0.40 3.29 2.80", "Cl 3.30 -0.40 2.79", "Bi 3.46 -0.28 -1.08", "Bi -0.28 3.46 -1.08", "Cl -0.44 -4.27 2.61", "Cl -4.27 -0.44 2.61", "Cl 1.60 1.60 -2.49", "O 3.39 -2.31 0.07", "O -2.31 3.39 0.07", "Cl 1.48 -2.31 -2.67", "Cl -2.31 1.48 -2.67"], "next_states_found": [{"higher_by_eV": {"HSE06": 0.11}, "net_spin_μB": 1, "structure": "One P lies 0.38 Å inwards and 0.25 Å sideways from a site of Cl, with 1 O at 1.70 Å and 2 Bi at 2.92 Å. From it, that site's other neighbours are 3 O at 3.09 Å and 2 Bi at 3.09 Å. Of the host's atoms, these have drawn apart: Bi–O from 2.30 to 3.62 Å and O–O from 2.73 to 3.31 Å (×2)."}]}, {"charge": 0, "method": "HSE06", "net_spin_μB": 0, "structure": "One P lies 0.35 Å inwards and 0.22 Å sideways from a site of Cl, with 1 O at 1.77 Å and 4 Bi at 2.78 (×2) and 2.98 (×2) Å. From it, that site's other neighbours are 3 O at 3.11 (×2) and 3.13 Å. Of the host's atoms, these have drawn apart: Bi–O from 2.30 to 3.66 Å and O–O from 2.73 to 3.33 Å (×2).", "Bader_charges_e": ["P -0.01"], "one_electron_levels_in_the_gap_eV": {"HSE06": ["0.92: filled, 46% on P, 24% on Bi, 22% on O, 8% on Cl", "1.19: filled, 50% on P, 21% on Bi, 20% on O, 9% on Cl"], "r²SCAN+rVV10 with spin–orbit coupling": ["0.81 (×2): filled", "1.07 (×2): filled"]}, "nearest_atoms": ["P 0.00 0.00 2.38", "O 0.00 0.96 0.89", "Bi 1.82 -1.90 1.49", "Bi -1.82 -1.90 1.49", "Bi -2.16 1.82 1.43", "Bi 2.16 1.82 1.43", "O -2.07 -0.23 0.06", "O 2.07 -0.23 0.06", "O 0.00 -2.12 0.07", "Bi 0.00 -0.27 -1.11", "Cl 0.00 3.66 2.70", "Cl 0.00 -3.94 2.74", "Cl 3.92 -0.23 2.75", "Cl -3.93 -0.23 2.75", "O -1.87 3.58 0.06", "O 1.87 3.58 0.06"], "next_states_found": [{"higher_by_eV": {"HSE06": 0.29}, "net_spin_μB": 2, "structure": "One P lies on a site of Cl, with 4 Bi at 2.96, 3.01 and 3.17 (×2) Å. From it, that site's other neighbours are 4 O at 3.30 Å."}, {"higher_by_eV": {"HSE06": 1.51}, "net_spin_μB": 0, "structure": "One P lies 1.63 Å inwards and 1.12 Å sideways from a site of Cl, with 2 O at 1.62 Å and 2 Bi at 2.56 and 3.05 Å. From it, that site's other neighbours are 3 Bi at 3.13 (×2) and 3.94 Å and 2 O at 3.18 Å. Of the host's atoms, these have drawn together: Bi–Cl from 3.06 to 2.68 Å and Bi–Cl from 3.06 to 2.71 Å. Of the host's atoms, these have drawn apart: Bi–O from 2.30 to 3.27 Å (×2). The sheet bends by 0.1 Å across the cell."}]}, {"charge": -1, "method": "HSE06", "net_spin_μB": 1, "structure": "One P lies 0.13 Å inwards from a site of Cl, with 4 Bi at 2.84, 2.86, 2.89 and 2.91 Å. From it, that site's other neighbours are 4 O at 3.17 Å.", "largest_moments_μB": ["P 0.78"], "Bader_charges_e": ["P -0.76"], "one_electron_levels_in_the_gap_eV": {"HSE06": ["0.43: up, filled, 69% on P, 16% on O, 8% on Bi, 8% on Cl", "0.86 (×2): up, filled, 48% on P, 22% on Bi, 20% on O, 10% on Cl", "1.06 (×2): down, filled, 48% on P, 23% on Bi, 19% on O, 9% on Cl", "2.89: down, empty, 63% on P, 16% on Bi, 16% on O, 5% on Cl"], "r²SCAN+rVV10 with spin–orbit coupling": ["0.26: filled", "0.72 (×2): filled", "0.89 (×2): filled", "2.09: empty"]}, "charge_correction_eV": 0.51, "nearest_atoms": ["P 0.00 0.00 2.55", "Bi -1.84 -1.83 1.39", "Bi 1.85 -1.84 1.38", "Bi -1.86 1.87 1.36", "Bi 1.87 1.88 1.35", "O 0.00 -1.93 0.03", "O -1.93 0.01 0.03", "O 1.93 0.01 0.03", "O 0.00 1.94 0.03", "Bi 0.00 0.01 -1.25", "Cl 0.00 -3.82 2.70", "Cl -3.82 0.01 2.70", "Cl 3.83 0.01 2.70", "Cl 0.00 3.84 2.70"], "next_states_found": [{"higher_by_eV": {"HSE06": 1.23}, "net_spin_μB": 1, "structure": "One O lies 1.04 Å along the normal and 0.83 Å sideways from a site of O, with 1 P at 1.74 Å and 3 Bi at 2.35 and 2.40 (×2) Å. From it, that site's other neighbours are 4 O at 2.54 (×2) and 3.51 (×2) Å and 1 Bi at 3.55 Å. One P lies 0.18 Å inwards and 0.11 Å sideways from a site of Cl, with 1 O at 1.74 Å and 2 Bi at 2.75 Å. From it, that site's other neighbours are 2 Bi at 3.11 Å and 3 O at 3.14 and 3.21 (×2) Å. Those two sites are 3.28 Å apart."}]}, {"charge": -2, "method": "HSE06", "net_spin_μB": 0, "structure": "One P lies 0.06 Å outwards from a site of Cl, with 4 Bi at 2.79 (×2), 2.80 and 2.84 Å. From it, that site's other neighbours are 4 O at 3.36 Å.", "Bader_charges_e": ["P -1.01"], "one_electron_levels_in_the_gap_eV": {"HSE06": ["0.89 (×2): filled, 42% on P, 28% on Bi, 20% on O, 10% on Cl", "1.19: filled, 64% on P, 16% on Bi, 14% on O, 5% on Cl"], "r²SCAN+rVV10 with spin–orbit coupling": ["0.69 (×2): filled", "0.73 (×2): filled", "1.00 (×2): filled"]}, "charge_correction_eV": 2.17, "nearest_atoms": ["P 0.00 0.00 2.73", "Bi -1.74 -1.74 1.44", "Bi 1.75 -1.74 1.43", "Bi -1.75 1.76 1.42", "Bi 1.77 1.77 1.40", "O 0.00 -1.94 -0.01", "O -1.94 0.00 -0.01", "O 1.94 0.00 -0.01", "O 0.00 1.94 -0.02", "Cl 0.00 3.79 2.70", "Cl -3.79 0.00 2.70", "Cl 0.00 -3.80 2.70", "Cl 3.80 0.00 2.70", "Bi 0.00 0.00 -1.29"]}], "lowest_neutral_shapes_of_the_search": [{"method": "r²SCAN+rVV10, roughly, in the small cell", "above_the_lowest_eV": 0.0, "net_spin_μB": 0, "structure": "One P lies 0.34 Å inwards and 0.23 Å sideways from a site of Cl, with 1 O at 1.81 Å and 4 Bi at 2.84 (×2) and 2.93 (×2) Å. From it, that site's other neighbours are 3 O at 3.12 (×2) and 3.14 Å. Of the host's atoms, these have drawn apart: Bi–O from 2.30 to 3.58 Å and O–O from 2.72 to 3.30 Å (×2)."}, {"method": "r²SCAN+rVV10, roughly, in the small cell", "above_the_lowest_eV": 0.88, "net_spin_μB": 0, "structure": "One P lies 0.32 Å inwards from a site of Cl, with 4 Bi at 2.91 and 2.93 (×3) Å. From it, that site's other neighbours are 4 O at 2.94, 2.96 and 3.03 (×2) Å."}], "the_same_neutral_atoms_as_another_defect": {"lower_by_eV": {"HSE06": 0.27, "r²SCAN+rVV10": 0.16}, "method": "HSE06", "net_spin_μB": 0, "structure": "One Cl lies 1.95 Å outwards and 0.38 Å sideways from a site of Cl, with 1 P at 2.05 Å. From it, that site's other neighbours are 4 Bi at 3.92 (×2) and 4.53 (×2) Å and 4 O at 4.83, 5.00 (×2) and 5.13 Å. One P lies 0.07 Å inwards from a site of Cl, with 1 Cl at 2.05 Å and 2 Bi at 2.78 Å. A site of Cl is empty, and around it Bi–O is 2.31 (×4), 2.33 (×2) and 2.35 (×2) Å, against 2.30 Å in the perfect sheet. Those two sites are 3.85 Å apart, in one plane of atoms."}, "run_times": ["r²SCAN+rVV10 single point in our DFT code (54 atoms): 20 s on 4 vCPUs (AMD EPYC).", "r²SCAN+rVV10 rough relaxations of the search, up to eight in turn, in our DFT code, 16 runs (54 atoms): 80 to 1,130 s each on 4 vCPUs (AMD EPYC 9755).", "relaxations with a learned potential, and not DFT (54 atoms): 5 s on one shared H100.", "relaxations with the learned potential PET-MAD, and not DFT (54 atoms): 178 s on 16 vCPUs (AMD EPYC).", "r²SCAN+rVV10 single point in our DFT code, 7 runs (150 atoms): 66 to 281 s each on 16 vCPUs (AMD EPYC, AMD EPYC 9755, Intel Xeon 6975P-C, Intel Xeon Platinum 8488C).", "r²SCAN+rVV10 relaxation in our DFT code, 7 runs (150 atoms): 202 to 474 s each on 16 vCPUs (AMD EPYC 9755, Intel Xeon 6975P-C).", "HSE06 single point in our DFT code (150 atoms): 15 s on one H200.", "HSE06 relaxation in our DFT code, 17 runs (150 atoms): 18 to 53 s each on one H100.", "r²SCAN+rVV10 search for a lower electronic state in our DFT code, 7 runs (150 atoms): 276 to 621 s each on 16 vCPUs (AMD EPYC 9755, Intel Xeon 6975P-C).", "HSE06 search for a lower electronic state in our DFT code, 6 runs (150 atoms): 46 to 61 s each on one H100.", "screened hybrid single point in our DFT code (150 atoms): 45 s on one H200.", "screened hybrid single point with a search for a lower electronic state in our DFT code, 5 runs (150 atoms): 57 to 158 s each on one H100.", "rev-vdW-DF2 single point in our DFT code (150 atoms): 45 s on 16 vCPUs (AMD EPYC).", "rev-vdW-DF2 relaxation with a search for a lower electronic state in our DFT code, 5 runs (150 atoms): 182 to 509 s each on 16 vCPUs (AMD EPYC 9755).", "r²SCAN+rVV10 spin–orbit single point in our DFT code (150 atoms): 15 s on one H200.", "r²SCAN+rVV10 spin–orbit single point with a search for a lower electronic state in our DFT code, 5 runs (150 atoms): 16 to 43 s each on one H100."]}